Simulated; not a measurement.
{"formula": "La4PSe3", "space_group": "Cmmm", "property": "orbital make-up of the electronic states", "method": {"name": "r²SCAN+rVV10, with Löwdin's projections of the states", "program": "our DFT code", "known_error": "In our tests on 61 crystals, our DFT code and VASP agreed within 0.05 eV on a centre and 1 point on a share nine times in ten, but another choice of orbitals often changes a share by 10 to 60% of itself, and typically moves a centre by 0.1 eV, or by 0.3 for an early metal's d and 0.7 for a metal's p."}, "notes": ["Our DFT code projects the states on free atoms' orbitals, made orthogonal by Löwdin's method, and our own script averages over energy, so counts and shares are approximate.", "A shell's centre is the mean energy of the middle 80% of its filled states, over all its element's atoms, and its marks are the means around their 10% and 90% points. Its count includes its share of the bonds, so a formally empty shell has one too.", "Energies are from the Fermi level, and states are counted down to −12 eV, or −17 for La 5d, P 3p and Se 4p. A shell may have gaps between its marks, so its centre is a mean and needn't be a level. Weight in a distant band can pull a mark far out, and the centre too.", "Densities of states are of both spins, and are converged to about 5%, except beside narrow peaks and in dips. Those at the Fermi level are averaged over about 0.1 eV, so beside a steep edge they take in its tail.", "The rest of the states lies in shells that aren't named, such as most elements' outer s, or in no orbital, as between the atoms. Most metals' empty p shells aren't projected on, so their neighbours' counts and shares take in part of that weight.", "The d shell of La is wide enough to take in part of the neighbours' states, so its weight in the filled states and at the Fermi level can be too high.", "The f shell of La is empty in the free atom, so its count is mixed in from other states, and its weight in the filled states and at the Fermi level depends much on the projection.", "These states are calculated without spin–orbit coupling, which would split Se 4p."], "structure": {"cell": {"a": 8.618, "b": 12.162, "c": 4.277}, "sites": [["La", "4g", 0.2636, 0, 0], ["La", "4j", 0, 0.2581, 0.5], ["P", "2c", 0.5, 0, 0.5], ["Se", "2d", 0, 0, 0.5], ["Se", "4e", 0.25, 0.25, 0]], "relaxed_in": "r²SCAN+rVV10", "starting_structure": "a calculated one from the Open Quantum Materials Database"}, "values": {"filled_shells": {"La 5d": {"electrons_per_atom": 2.1, "centre_eV": null, "lower_mark_eV": null, "upper_mark_eV": -0.4}, "La 4f": {"electrons_per_atom": 0.2, "centre_eV": -2.41, "lower_mark_eV": -4.6, "upper_mark_eV": -0.2}, "P 3p": {"electrons_per_atom": 3.7, "centre_eV": -2.8, "lower_mark_eV": -3.6, "upper_mark_eV": -2.5}, "Se 4p": {"electrons_per_atom": 4.5, "centre_eV": -4.32, "lower_mark_eV": -5.1, "upper_mark_eV": -3.5}}, "states_at_the_fermi_level_per_eV_per_atom": 0.47, "mean_states_per_eV_per_atom_in_ranges_from_the_fermi_level": {"−1.5 to 0 eV": 0.25, "−0.3 to 0 eV": 0.39, "0 to 0.3 eV": 0.53, "0 to 1.5 eV": 0.95}, "shares_at_the_fermi_level_percent": {"La 5d": 73, "La 4f": 15, "Se 4p": 5, "P 3p": 2, "the rest": 5}, "states_at_the_fermi_level_per_eV_per_atom_of_its_element": {"La 5d": 0.69, "La 4f": 0.14, "P 3p": 0.058, "Se 4p": 0.061}}, "ground_state": {"method": "r²SCAN+rVV10", "program": "our DFT code", "energy_above_hull_meV_per_atom": 2, "magnetic_order": "none"}, "notes_on_the_results": {"notes": ["Part of La 5d lies far down, among the s bands, which pull its lower mark down to −8.9 eV, and can pull its centre too, which comes out at −3.22 eV, so neither is given as a value.", "Within 1.5 eV of the Fermi level the density of states, per eV and atom and averaged over about 0.1 eV, is highest (3.40) at the upper end of that range. Within 1.5 eV of the Fermi level it is lowest (0.034) at the lower end of that range."]}, "run_times": {"this_property": ["Our DFT code, r²SCAN+rVV10 single point with density of states (8 atoms, 200 k-points, 1,500-point k-mesh for the density of states): 29 s on 16 vCPUs (AMD EPYC)."]}}